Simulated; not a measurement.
{"material": "amorphous SiO₂/largely crystalline HfO₂ with an oxide layer of 75% Be and 25% Ge", "family": "dipole layers between amorphous silica and largely crystalline hafnia", "design": {"dopant": "Be", "codopant": "Ge", "share": 25}, "added_cations_1e14_per_cm2": {"Be": 5.44, "Ge": 1.81}, "method": "Learned potentials made this structure. NEP89 quenched the two films, and PET-MAD relaxed them, and then, with every mass set to 25 u, melted the middle of the stack at 5000 K, held it at 3200 K for 4.5 ps, cooled it to 1400 K in 9 ps and then to 100 K, and relaxed it. r²SCAN in our DFT code at 500 eV (PAW, Γ point, dipole correction) then relaxed it for up to 12 steps, towards 0.12 eV/Å. Atoms tagged 0 stayed where the potentials put them, and those tagged 2 moved as one body. The undoped stacks' and crystalline oxides' values were calculated beforehand in our DFT code, with the same PAW files. A threshold shift is the vacuum step of a blank, which is the same stack with a layer of HfO₂, less this stack's.", "check_against_measurements": {"summary": "This method missed its check against measured shifts twice. At first, against the stack with no layer, only three of La, Al, Y, Mg and Sc had the right sign, where four were asked. The blank was brought in after that, and Ti, Ta, Sr and three lanthanides were tried, the last with Y standing in for them in the melt. Differences between layers were then 0.32 V off (root mean square), where 0.25 was allowed and predicting no change gives 0.44. Against the blank, ten of the 11 shifts were too negative, and two of the three measured as positive weren't reproduced. The most negative shift was about twice the largest reported for it, and for the four new elements with negative measured shifts, differences were no better than predicting none. So the check supports a large change's direction, and not its size. Most measured doses are unknown, and two values are inferred from abstracts. The other elements, and the gap, thickness and energy, are unchecked.", "properties": {"threshold shift": {"bar": "missed, with differences between layers 0.32 V off, where 0.25 was allowed and predicting no change gives 0.44, and two of three measured positive shifts not reproduced", "least_change_taken_as_resolved": "0.75 V"}}}, "limits": "There is no silicon channel, gate metal or fixed charge, and the layer was put at the interface by hand. The potentials have no explicit long-range electrostatics. PET-MAD's energies favour large dipoles more than r²SCAN's do, so it probably exaggerates differences between layers. The slab's free faces can set its gap. The melt's height is fixed by an assumed volume for each oxide, which the added thickness mostly repeats.", "zero_of_the_shifts": "The blank only adds HfO₂ to HfO₂, which should shift nothing, yet its vacuum step lies 0.26 ± 0.05 V from that of the stack with no layer, for an unknown cause. So the zero of these shifts is unsure by about that much, and those from the blank were mostly more negative than the measured ones.", "cells": 124, "threshold_shift_V": {"mean": 0.095, "standard_error": 0.079}, "added_thickness_angstrom": {"mean": 1.494, "standard_error": 0.021}, "slab_gap_r2SCAN_plus_HSE06_opening_eV": {"mean": 4.932, "standard_error": 0.061}, "energy_per_cation_from_crystalline_oxide_eV": {"mean": 0.516, "standard_error": 0.031}, "single_cells_shifts_V": [0.2, -2.76, -0.15, -0.38, -0.07, 1.99, 0.35, 0.83, -1.27, -0.09, -0.11, 0.25, 0.8, 1.16, 1.46, -0.61, -0.33, 0.62, 0.16, -0.19, -0.14, 0.3, 0.62, 0.6, 0.52, -0.58, 0.06, 0.08, -0.7, -1.06, -0.56, 0.04, 0.37, 0.62, -0.78, -0.37, 2.59, -0.91, -0.1, -1.3, 1.1, -0.41, -0.18, 1.28, 1.14, 0.51, 0.91, 0.58, 1.07, -0.93, 1.0, -0.32, 0.8, 1.07, 0.64, 0.98, 0.12, 1.13, 0.05, 0.08, -1.35, 0.75, -0.24, -1.36, -0.94, 0.79, -0.31, -0.02, 1.22, 0.72, 0.54, 0.45, 1.14, -0.06, 0.14, -1.07, -1.86, 1.03, -0.81, 0.63, 0.04, -0.09, 0.18, -0.29, 1.42, 0.21, -0.36, -0.55, 1.59, 0.94, -0.3, -1.22, -0.18, 1.82, -0.92, 0.3, -0.5, -1.4, -1.06, 0.43, -1.16, -0.47, 1.54, 0.57, -0.42, 1.71, -0.76, -0.4, -0.43, -0.03, 0.52, 1.17, -0.36, 0.61, 0.28, -1.63, 0.97, 1.16, -0.43, -0.65, -0.84, -0.97, 0.31, 0.25], "report": "Means over 124 cells, each ± its standard error. Learned potentials melted, quenched and relaxed them, and r²SCAN relaxed their middles further.\nLeft out: 4 because the gap was under 0.2 eV.\nThreshold shift from the blank: +0.09 ± 0.08 V. Single cells scatter by 0.88 V, with quartiles of −0.43, +0.07 and +0.66 V.\nThat is a dipole of +0.03 ± 0.03 D for each added cation, counted positive where the hafnia's side is positive.\nFrom the stack with no layer, the shift would be +0.35 ± 0.08 V. The check against measurements didn't settle which zero is better.\nFormal ionic charges on the same atoms, with no electronic screening, would give −0.09 ± 0.29 V from the blank.\nIn 4 of the cells, HSE06 at fixed atoms moves the shift by −0.05 ± 0.03 V. That isn't included.\nNo measured shift was compared for Be.\nNo measured shift was compared for Ge.\nBe: effective coordination number 3.1, with Be–O bonds of 1.58 Å. Of its oxygens, 43% also bind Si and 61% Hf. Its depths have a standard deviation of 2.1 Å.\nGe: effective coordination number 4.1, with Ge–O bonds of 1.77 Å. Of its oxygens, 30% also bind Si and 60% Hf. Its depths have a standard deviation of 1.8 Å.\nAgainst the stack with no layer, Si–O–Si bridges change by −2.4 ± 0.2 a cell, and oxygens on just one Si by +5.0 ± 0.4. Against the blank, whose HfO₂ itself opens about two bridges, they change by −0.4 ± 0.2 and +0.9 ± 0.4.\nThickness added to the stack with no layer: +1.49 ± 0.02 Å. The melt was held 1.42 Å taller, by an assumed 19.6 Å³ for each added cation with its oxygen, so this thickness mostly repeats an input.\nGap of the whole slab: 4.93 ± 0.06 eV, against 5.09 in the blank. It is r²SCAN's mean of 3.80 eV, plus the 1.13 eV that HSE06 adds in 4 of the cells.\nIn r²SCAN the highest filled state lies 95% on O, with 34% in the two unmelted outer layers. In r²SCAN the lowest empty state lies 47% on Hf, 45% on O, 5% on Ge, with 57% in the two unmelted outer layers. A state's shares are as our DFT code divides it among the atoms, and another division would give other shares.\nEnergy to take in a cation from BeO (space group 186, relaxed in r²SCAN in VASP) and GeO₂ (space group 136, relaxed in r²SCAN in VASP): +0.52 ± 0.03 eV. It includes what the fast quench leaves in the glass.\nr²SCAN's root mean square force on the melted atoms was 0.18 eV/Å before it relaxed them. The largest force left in a cell has a median of 0.10 eV/Å, and is at most 3.08.", "run_times": ["melt and quench of 2 cells with the learned potential PET-MAD, 64 runs (162 atoms): 2,275 to 5,627 s each on 4 vCPUs (AMD EPYC, Intel Xeon).", "r²SCAN relaxation in our DFT code, 128 runs (162 atoms): 109 to 960 s each on 16 vCPUs (AMD EPYC, Intel Xeon).", "HSE06 single point in our DFT code, 4 runs (162 atoms): 334 to 816 s each on 16 vCPUs (AMD EPYC, Intel Xeon)."]}